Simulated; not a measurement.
{"film": "ZrSi2", "face": "ZrSi₂(021)", "precursor": "ZrCp2Cl2", "co_reactants": ["SiCl4", "H2"], "abbreviations": {"CpH": "cyclopentadiene, C5H6", "Cp": "cyclopentadienyl, C5H5"}, "about": "A calculated cycle of thermal atomic layer deposition (ALD), in growth on one face of the film itself, so it says nothing of nucleation on another material. Its values are calculated, and use a measurement only where they say so. The precursor and the process may never have been tried, and volatility wasn't calculated. * marks an adsorbed species, (g) a gas and (s) a solid. Formulas show which atoms are joined, and no multiple bonds.", "caveat": "In rev-vdW-DF2's tests of this slab with Cl, CO and an adatom, a finer k-mesh than the energies' moved an energy of adsorption by up to 0.02 eV (1.3%), a wider cell (where the site was the same) by 0.03 eV (2.3%), and more held layers by 0.10 eV (7.1%), where the percentages are of those energies' mean size. By rev-vdW-DF2's static energies this ending would take up more Si even at the film's Si-poor limit, so a lone fragment here binds to a face that would probably be partly covered.", "series": ["Thermal ALD on ZrSi₂(021) with SiCl4 and then H2, in which the metal's precursor changes", "Thermal ALD on ZrSi₂(021) from ZrCp2Cl2, in which the co-reactant changes", "Thermal ALD from ZrCp2Cl2 and SiCl4 and then H2, in which the film or its face changes"], "conditions": "ZrCp2Cl2 at 10 Pa for 2 s, then SiCl4 at 100 Pa for 10 s, then H2 at 100 Pa for 10 s, each followed by 5 s in vacuum.", "method": {"slab": "The slab was cut from the crystal at rev-vdW-DF2's lattice (a = 3.698, b = 14.789, c = 3.674 Å), and is 8.9 Å thick, with its lowest 56% of atoms held and Si outermost. In rev-vdW-DF2 it had the lowest surface energy, by only 2.8%, of 36 endings of 9 low-index faces that aren't polar, each in its smallest cell, at chemical potentials midway between those of the film's equilibria with its two neighbouring solids.", "dft": "Plane-wave PAW DFT in our DFT code. Each adsorbed fragment and each step was calculated alone on a slab about 11 to 14 Å wide. Learned potentials proposed poses and paths, and rev-vdW-DF2 gave the structures and the adsorbates' harmonic vibrations. r²SCAN+rVV10, optB88-vdW and RPBE are single points on those. optB88-vdW is close kin to rev-vdW-DF2, so their agreement shows little. RPBE has no dispersion, and can leave a molecule unbound on those structures, which acts as a false barrier to its landing, so its kinetics means little for bulky precursors.", "network": "The steps were listed by rule: the loss of each ligand, the scissions of small fragments, chosen transfers of H and of ligands, and the ways to volatile products. A step outside that list may be faster. A metal complex or silane that any of our cycles doses is taken only in the pose in which it lands, even where a step makes it on the face. Some have a form that is lower by 0.2 to about 2 eV, so such a step can be far too slow. A larger ligand breaks down only by the one or two routes that a rough search with the learned potential PET-MAD found easiest, and takes H in one order. That choice matters: for one Ru precursor, adding other cycles' carbon fragments cut the growth 7 to 600 times, and the precursor's own deposition thousands of times.", "rates": "Harmonic transition-state theory, on the adsorbates' own modes less a saddle's lowest, with those under 50 cm⁻¹ raised to that, and ideal gases with their full entropy. There's no tunnelling, and equivalent paths count once. Diffusion and a molecule's landing in its adsorbed state are assumed to have no barrier. An atom joins or leaves a solid, with no barrier, as a bare adatom. On a flat face a lone one usually lies well above the solid, so the last ligand may leave more easily at a real step or island. A metal atom can also do so with one of the face's O, as at a kink, and in a further run with one halogen. Either can give etching, which may or may not be real. Where DFT's layers of a compound film's own elements, or of Al or Zn, gather into islands, atoms also pass straight between those and the solids, which can speed etching as well as growth, though a step's values are a lone adatom's. Other atoms first have to leave theirs.", "simulation": "Our own mean-field rate equations, with 15 sites a nm² and nothing fitted to measurements, ran from the clean face for up to 100 cycles. Residues can go on building up for thousands, so even a growth that isn't marked as still changing may later fall, or stop. By-products never return, one with a metal, Si or B but no C or H leaves no faster than its vapour pressure in that functional allows (where it isn't also a reactant, and the calculated solids and 100 Pa of O2 can make it up; RPBE's is often many powers of ten above the others', and can give false etching), and the face keeps its structure. In a cycle, residues stay on top and block the face, and a solid that their chemical potentials favour is only noted. The precursor was also run by itself, on the steps that all its cycles on this face share, and once more with its metal's carbides, nitrides, oxides and phosphides free to grow and one atomic layer of the film within reach. Any carbon of its own can also become graphite, with no barrier, in a third such run, and in no other. In those three its own O, and its N except on a nitride, are crowded as its other fragments are. No other solid has a surface of its own, so the model can miss the growth of an oxide that ends a real window. The cycles ended sooner only where they repeated exactly, or were very slow to integrate. Any others are marked as still changing if their deposit varied by over 5% plus 0.005 atoms a nm² in the last 30, unless they swing. A swing's mean can depend on the time steps. The metal and each calculated compound of the film's two elements can grow, with no barrier to nucleation or to mixing, though a bare metal atom reaches a compound only through its pure solid, and one atomic layer of the earlier film can react in each cycle, or in the whole of a reactant's run by itself. Many windows rest on that depth. Si or B that nothing takes up stays adsorbed, so its dose limits itself by assumption. Bare foreign adatoms that are under 1e-20 a site name no solid, unless the face also holds islands of them, or bare carbon chains.", "crowding": "A fragment's binding weakens as in DFT's layers of it, or of one with the same two or more atoms other than H, and steeply beyond the densest, which a small cell can make too sharp for a large ligand. Any other, and NH3, is raised by the layer's spreading pressure times its van der Waals footprint, and if it's volatile by at most its binding. Any attraction in DFT's layers is left out, unless single atoms gather into islands. A gas with a calculated vapour pressure counts as volatile above 1e-4 Pa, a sharp switch that can itself start or stop the growth. Only this cycle's own layers lend their curves, so another cycle on this face may crowd the same fragment differently. A molecule that may lie on top of the layer takes almost no room, so one that evaporates slowly can pile up past a layer. A metal complex's saddle is raised as its reactants are, and any other by the mean of its two sides. There are no hydrogen bonds between unlike species, so NH3 and H2O are hindered too much. In 5678 of our rev-vdW-DF2 calculations of a fragment or a saddle in a layer of another, made after this rule was chosen, the mean rise was 0.52 eV, and 0.80 eV by this rule, whose mean error was 0.50 eV (77% of the rises' mean size). 40% of those layers were of O, CO, Cl or F, and 75% on pure metals. A full layer can jam, since a step's products need their whole size in it, which can give a false lack of growth. Growth can be very sensitive to those sizes: making one residue 7% smaller cut one cycle's a hundredfold, and giving fragments that differ only in H their own sizes, in place of one, moved some onsets by over 200 K, in several functionals alike. The model also assumes that H crowds only H, that bare metal atoms crowd only each other, that a co-reactant's own O, N, halogen, Si, B, Al or Zn species crowd only each other (but for O beside a halide or oxide precursor), and that all the rest crowd each other. In DFT's layers those groups do crowd each other. The assumption stands in for a real layer's defects and for reactions on top of it, so the groups' amounts can add up to more than a real face holds. One further run has a single group. Where a layer was calculated in two cells, and its lone fragment binds more strongly in the wider one than in the narrower, that gain is left out, as is any smaller repulsion."}, "checks_against_measurements": ["This model missed our pass mark against published processes (70% of each outcome right, and temperatures within 50 K, better than guessing their median and 75% in order). So did an earlier version, whose cases guided its changes. It ran at its own doses, on flat faces, and is fitted to no case, but wasn't built blind to any. Growth counted, self-limited or not, at any temperature that the paper tried, unless one foreign solid stayed favoured. The figures are rev-vdW-DF2's. Its new cases are too few for a pass. Of 6 processes that grew the metal, it grew it in 3, but all of those are just old cases with one more dose. In 6 that grew an oxide or a nitride, it grew no metal, but nothing else either. For 7 precursors, its temperatures of decomposition were a mean 219 K from the published ones (42% of the absolute temperature; +162 K with its sign), or 120 K (23%; +40 K) if their carbon can become graphite, against 85 K for guessing their median. Many of the published ones are only upper bounds, and one is disputed. On the old cases, which are no test of the changes, it grew the metal in 19 of the 24 that did (RPBE in 4, and rev-vdW-DF2 in 2 if every adsorbate crowds every other), and wrongly in 3 of the 11 that didn't. It was off by 78 K (16%; +58 K) in 18 lowest reported temperatures of growth, against 47 K for guessing, and by 267 K (50%; +255 K) in 8 of decomposition, or 126 K (24%; +37 K) with graphite, against 86 K. Temperatures outside 50 to 650 °C count as those ends, and without graphite 9 of the 15 precursors didn't decompose below 650 °C. Most of the processes that grew the metal burn the ligands of Ru, Rh or Ir, and none confirms the model's growth from a chloride, or of a silicide or an aluminide.", "The model also missed our pass mark on published processes for Co, Cu, Ni, Pt, W and four nitrides, with no silicide or aluminide among them. They were listed beforehand, but the model was then changed after runs on closely related cycles, and a few weren't calculated. In rev-vdW-DF2 it grew the metal in 13 of 15 that did (7 if every adsorbate crowds every other, and 4 in RPBE), though two of those were only a Cu precursor's own decomposition. The count stayed at 13 until more of nitrogen's steps were added, which made it 14, but that came after these results had been seen, so the gain is no test. It grew the metal in just 2 of 12 more that had been set aside as poorer tests. It grew a conducting nitride in 2 of 10 that did, and only from 450 °C. Of 28 that gave an oxide, another nitride or nothing, it wrongly grew the conductor in 11 (4 with that crowding), and nothing in 14. With O₂ or O₃ as the only co-reactant, all 12 processes of Co, Cu, Ni and W really gave oxides, but it gave the metal in 7. It was off by a mean 122 K (23% of the absolute temperature; +89 K with its sign) in 11 lowest reported temperatures of growth, most of all on the nitrides, against 79 K for guessing their median. In 11 temperatures of decomposition, many only bounds and none on Cu or Ni, it was off by 264 K (51%; +264 K), or 135 K (26%; +84 K) with graphite, against 66 K. Those figures count as 650 °C the 2 that didn't grow below that, and the 7 that didn't decompose (1 with graphite).", "Against the tabulated enthalpies of 26 whole reactions of 12 precursors (halides, carbonyls and RuO₄), for each molecule of precursor, the mean absolute error was 1.57 eV (47% of the mean size) in rev-vdW-DF2, 1.59 (47%) in r²SCAN+rVV10, 1.94 (57%) in optB88-vdW and 1.76 (52%) in RPBE. Every one was too far uphill in every method, so the methods' spread doesn't show this error. VASP repeated three of them in all but RPBE, and was a further 0.05 to 0.36 eV uphill (2% to 13% of the error). In rev-vdW-DF2, 93 differences between them of over 0.3 eV (5.1 on average) were 15% off, and 95% had the right sign. So rev-vdW-DF2 missed our pass mark (0.5 eV and 15%). For 3 that burn two precursors' ligands, the mean absolute error was 5.53 eV (8.9% of the mean size) in rev-vdW-DF2, 4.46 (7.1%) in r²SCAN+rVV10, 5.67 (9.1%) in optB88-vdW and 4.88 (7.8%) in RPBE. So rev-vdW-DF2 missed our pass mark (the same).", "Against 15 barriers of small molecules on Ru, Rh, Ir and NiAl, derived from measurements (three are those of functionals that match molecular beams, one of them RPBE), the mean absolute error was 0.41 eV (46% of the mean size) in rev-vdW-DF2, 0.50 (55%) in r²SCAN+rVV10, 0.35 (39%) in optB88-vdW and 0.16 (18%) in RPBE. On average rev-vdW-DF2 put the 7 from the gas 0.56 eV (77%) too low, the 5 splittings on the surface 0.29 eV (31%) too low and the 3 recombinations 0.28 eV (22%) too high. In rev-vdW-DF2, 29 differences between them of over 0.2 eV (0.87 on average) were 58% off, and 86% had the right sign. So rev-vdW-DF2 missed our pass mark (0.2 eV and 25%, with differences under 50% off and 85% right in sign). RPBE met it. Trends between faces are barely tested. No measured case had a halogen, a precursor or a large ligand, or was on Mo or a silicide.", "Against 9 binding energies of H, O and small molecules on Ru, Rh and Ir, derived from measurements, the mean absolute error was 0.33 eV (29% of the mean size) in rev-vdW-DF2, 0.49 (43%) in r²SCAN+rVV10, 0.33 (29%) in optB88-vdW and 0.29 (25%) in RPBE. In rev-vdW-DF2, all of them were too strong. RPBE's error is mostly that of NH₃ and two alkanes, which it binds too weakly or not at all. In rev-vdW-DF2, 7 differences between them of over 0.2 eV (0.61 on average) were 25% off, and 100% had the right sign. So rev-vdW-DF2 missed our pass mark (0.2 eV and 25%, with differences under 50% off and 85% right in sign). Trends between faces are barely tested. No measured case had a halogen, a precursor or a large ligand, or was on Mo or a compound."], "this_network": {"fragments": 84, "steps": {"with a saddle": 117, "with no saddle on their lowest proposed path": 1, "with an estimated top": 2, "dropped, since a fragment of theirs falls apart by itself": 1}, "layers": 14}, "how_steps_are_given": "Each functional's list is the reaction energy and the barrier (electronic, in eV), and log10 of the rate constant per second at 200, 300 and 400 °C. All are for the bare face, and count from reactants that lie apart, so crowding changes them. A rate is the constant times each reactant's coverage, and a landing's is for one site at its dose's pressure. The bonds and the prefactor are rev-vdW-DF2's, and the prefactor goes with the electronic barrier at 300 °C. The lists of fastest steps rank only scissions, chosen transfers and desorption, and not additions or most other reverse steps, which may be faster.", "cycle": {"simulation": "rev-vdW-DF2's at 400 °C", "outcome": "no growth of ZrSi2, with solid SiC favoured", "route": "A closed route for one unit of film, which doesn't run at any useful rate. It's pieced together from the commonest steps in any of that simulation's cycles, with a preference for taking up a co-reactant and for ordinary by-products.", "net": {"reaction": "ZrCp2Cl2(g) + 2 SiCl4(g) + 10 H2(g) → ZrSi2(s) + 5 C2H4(g) + 10 HCl(g)", "electronic energy, and free energy at 200, 300 and 400 °C with each gas at 1 bar, in eV": {"rev-vdW-DF2": [9.1, 7.23, 6.7, 6.21], "r²SCAN+rVV10": [9.69, 7.81, 7.29, 6.79], "optB88-vdW": [9.66, 7.79, 7.26, 6.76], "RPBE": [7.46, 5.58, 5.06, 4.56]}, "agreement": "The functionals agree on the sign at 300 °C, where they differ by up to 2.23 eV, or 34% of its mean size."}, "doses": [{"dose": "ZrCp2Cl2", "sum": "ZrCp2Cl2(g) + 2 Si* → ZrSi2(s) + 10/3 CCC* + 5 H2(g) + 2 Cl*", "steps": [{"step": "ZrCp2Cl2(g) → ZrCp2Cl2*", "rev-vdW-DF2": [-1.1, 0.0, 3.7, 3.6, 3.6], "r²SCAN+rVV10": [-1.09, 0.0, 3.7, 3.6, 3.6], "optB88-vdW": [-1.2, 0.0, 3.7, 3.6, 3.6], "RPBE": [-10.2, -8.6, -7.4]}, {"step": "ZrCp2Cl2* → ZrCp2Cl* + Cl*", "note": "Its top is the highest of several saddles.", "rev-vdW-DF2": [-0.37, 0.3, 9.5, 10.0, 10.4], "r²SCAN+rVV10": [-0.43, 0.34, 9.1, 9.7, 10.2], "optB88-vdW": [-0.28, 0.33, 9.2, 9.8, 10.2], "RPBE": [-0.51, 0.45, 7.9, 8.7, 9.3], "bonds_at_the_saddle": "Zr–Cl 3.29 Å", "log10_prefactor": 12.7}, {"step": "ZrCp2Cl* → ZrCp2* + Cl*", "rev-vdW-DF2": [-0.44, 0.71, 5.2, 6.5, 7.5], "r²SCAN+rVV10": [-0.53, 4.7, 6.1, 7.1], "optB88-vdW": [-0.32, 0.73, 5.0, 6.3, 7.3], "RPBE": [-0.3, 0.81, 4.2, 5.7, 6.8], "bonds_at_the_saddle": "Zr–Cl 3.22 Å", "log10_prefactor": 12.8}, {"step": "ZrCp2* → Zr(cyclo[CCHCHCHCH])(Cp)* + H*", "rev-vdW-DF2": [-1.19, 0.47, 9.4, 10.1, 10.5], "r²SCAN+rVV10": [-1.29, 0.5, 9.1, 9.8, 10.3], "optB88-vdW": [-1.15, 0.48, 9.3, 9.9, 10.4], "RPBE": [-0.99, 0.52, 8.9, 9.6, 10.2], "bonds_at_the_saddle": "C–H 1.89 Å", "log10_prefactor": 14.2}, {"step": "Zr(cyclo[CCHCHCHCH])(Cp)* → Zr(Cp)* + cyclo[CCHCHCHCH]*", "rev-vdW-DF2": [0.41, 1.82, -5.8, -2.5, -0.1], "r²SCAN+rVV10": [0.53, 1.96, -7.3, -3.7, -1.1], "optB88-vdW": [0.47, 1.82, -5.8, -2.5, -0.1], "RPBE": [0.42, 1.8, -5.6, -2.3, 0.0], "bonds_at_the_saddle": "Zr–C 3.09 Å", "log10_prefactor": 13.5}, {"step": "Zr(Cp)* + Cl* → ZrCpCl*", "rev-vdW-DF2": [0.16, 0.84, 3.7, 5.3, 6.4], "r²SCAN+rVV10": [0.2, 0.9, 3.1, 4.8, 5.9], "optB88-vdW": [0.13, 0.8, 4.2, 5.7, 6.7], "RPBE": [0.24, 0.7, 5.2, 6.5, 7.4], "bonds_at_the_saddle": "Zr–Cl 3.35 Å", "log10_prefactor": 12.7}, {"step": "ZrCpCl* → ZrCl* + (Cp)*", "note": "Its top is the highest of several saddles.", "rev-vdW-DF2": [1.06, 1.75, -4.3, -1.1, 1.1], "r²SCAN+rVV10": [1.1, 1.87, -5.6, -2.2, 0.2], "optB88-vdW": [1.05, 1.71, -3.9, -0.8, 1.4], "RPBE": [1.04, 1.67, -3.5, -0.4, 1.7], "bonds_at_the_saddle": "Zr–C 2.59 Å", "log10_prefactor": 14.3}, {"step": "(Cp)* → cyclo[CCHCHCHCH]* + H*", "rev-vdW-DF2": [-0.56, 1.07, 3.6, 5.3, 6.5], "r²SCAN+rVV10": [-0.57, 1.17, 2.5, 4.4, 5.7], "optB88-vdW": [-0.52, 1.09, 3.3, 5.1, 6.3], "RPBE": [-0.41, 0.96, 4.7, 6.2, 7.3], "bonds_at_the_saddle": "C–H 1.67 Å", "log10_prefactor": 14.7}, {"step": "cyclo[CCHCHCHCH]* → cyclo[CCCHCHCH]* + H*", "times": "2/3", "rev-vdW-DF2": [-0.29, 0.83, 6.5, 7.7, 8.6], "r²SCAN+rVV10": [-0.38, 0.84, 6.4, 7.7, 8.5], "optB88-vdW": [-0.27, 0.92, 5.5, 6.9, 7.9], "RPBE": [-0.27, 0.87, 6.1, 7.4, 8.3], "bonds_at_the_saddle": "C–H 1.52 Å", "log10_prefactor": 15.0}, {"step": "cyclo[CCHCHCHCH]* → CHCHCHCHC*", "times": "4/3", "rev-vdW-DF2": [0.36, 0.97, 4.4, 6.0, 7.2], "r²SCAN+rVV10": [0.25, 1.01, 4.0, 5.7, 6.9], "optB88-vdW": [0.32, 0.98, 4.3, 6.0, 7.1], "RPBE": [0.28, 1.07, 3.3, 5.1, 6.5], "bonds_at_the_saddle": "C–C 2.09 Å", "log10_prefactor": 14.6}, {"step": "cyclo[CCCHCHCH]* → CCHCHCHC*", "times": "2/3", "rev-vdW-DF2": [0.86, 1.14, 1.3, 3.4, 4.8], "r²SCAN+rVV10": [0.83, 1.23, 0.3, 2.5, 4.1], "optB88-vdW": [0.78, 1.07, 2.0, 3.9, 5.3], "RPBE": [1.13, 1.4, 3.4, 4.9], "bonds_at_the_saddle": "C–C 2.31 Å", "log10_prefactor": 13.4}, {"step": "CHCHCHCHC* → CHCHC* + C2H2*", "times": "4/3", "rev-vdW-DF2": [-0.56, 0.67, 5.6, 6.8, 7.6], "r²SCAN+rVV10": [-0.6, 0.74, 4.9, 6.1, 7.0], "optB88-vdW": [-0.51, 4.7, 6.0, 6.9], "RPBE": [-0.32, 1.0, 2.1, 3.9, 5.1], "bonds_at_the_saddle": "C–C 1.97 Å", "log10_prefactor": 12.7}, {"step": "CCHCHCHC* → CHCHCHC* + C*", "times": "2/3", "rev-vdW-DF2": [-0.61, 0.88, 3.6, 5.2, 6.3], "r²SCAN+rVV10": [-0.61, 0.93, 3.0, 4.6, 5.8], "optB88-vdW": [-0.53, 0.89, 3.5, 5.1, 6.2], "RPBE": [-0.19, 0.98, 2.5, 4.2, 5.5], "bonds_at_the_saddle": "C–C 2.18 Å", "log10_prefactor": 12.9}, {"step": "CHCHCHC* → CHCHC* + CH*", "times": "2/3", "rev-vdW-DF2": [-0.64, 1.27, 0.2, 2.5, 4.1], "r²SCAN+rVV10": [-0.81, 1.3, -0.1, 2.3, 3.9], "optB88-vdW": [-0.67, 1.23, 0.6, 2.8, 4.4], "RPBE": [-0.7, 1.26, 0.4, 2.6, 4.2], "bonds_at_the_saddle": "C–C 2.25 Å", "log10_prefactor": 13.6}, {"step": "CHCHC* → CHCC* + H*", "times": "2", "rev-vdW-DF2": [0.22, 1.46, -0.6, 1.8, 3.6], "r²SCAN+rVV10": [0.15, 1.52, -1.3, 1.2, 3.1], "optB88-vdW": [0.23, 1.52, -1.3, 1.3, 3.1], "RPBE": [0.3, 1.57, -1.9, 0.8, 2.7], "bonds_at_the_saddle": "C–H 1.38 Å", "log10_prefactor": 14.6}, {"step": "CHCC* → CCC* + H*", "times": "2", "rev-vdW-DF2": [0.41, 1.41, -0.7, 1.7, 3.4], "r²SCAN+rVV10": [0.39, 1.49, -1.5, 1.1, 2.9], "optB88-vdW": [0.4, 1.45, -1.1, 1.4, 3.2], "RPBE": [0.48, 1.47, -1.3, 1.2, 3.0], "bonds_at_the_saddle": "C–H 1.51 Å", "log10_prefactor": 14.1}, {"step": "C2H2* → CHC* + H*", "times": "4/3", "rev-vdW-DF2": [0.2, 0.86, 5.6, 6.9, 7.9], "r²SCAN+rVV10": [0.22, 1.01, 4.0, 5.6, 6.8], "optB88-vdW": [0.19, 0.92, 4.9, 6.4, 7.4], "RPBE": [0.35, 0.99, 4.2, 5.8, 6.9], "bonds_at_the_saddle": "C–H 1.53 Å", "log10_prefactor": 14.5}, {"step": "ZrCl* → Zr* + Cl*", "rev-vdW-DF2": [0.65, 1.32, -1.9, 0.5, 2.3], "r²SCAN+rVV10": [0.66, 1.5, -3.7, -1.0, 1.0], "optB88-vdW": [0.72, 1.37, -2.4, 0.1, 1.9], "RPBE": [0.89, 1.64, -5.3, -2.2, -0.1], "bonds_at_the_saddle": "Zr–Cl 3.28 Å", "log10_prefactor": 12.2}, {"step": "CHC* → C2* + H*", "times": "4/3", "rev-vdW-DF2": [-0.05, 1.24, 1.3, 3.4, 4.9], "r²SCAN+rVV10": [-0.19, 1.27, 1.0, 3.1, 4.7], "optB88-vdW": [-0.07, 1.27, 1.1, 3.2, 4.7], "RPBE": [0.05, 1.32, 0.4, 2.7, 4.3], "bonds_at_the_saddle": "C–H 1.63 Å", "log10_prefactor": 14.3}, {"step": "CH* → C* + H*", "times": "2/3", "rev-vdW-DF2": [0.1, 1.62, -3.0, -0.1, 1.9], "r²SCAN+rVV10": [0.07, 1.73, -4.1, -1.1, 1.0], "optB88-vdW": [0.06, 1.6, -2.8, 0.0, 2.0], "RPBE": [0.19, 1.65, -3.4, -0.5, 1.6], "bonds_at_the_saddle": "C–H 1.68 Å", "log10_prefactor": 14.1}, {"step": "C2* + C* → CCC*", "times": "4/3", "rev-vdW-DF2": [0.04, 1.43, -2.0, 0.6, 2.4], "r²SCAN+rVV10": [0.2, 1.71, -5.0, -1.9, 0.3], "optB88-vdW": [0.09, 1.43, -2.1, 0.5, 2.4], "RPBE": [-0.04, 1.44, -2.2, 0.5, 2.3], "bonds_at_the_saddle": "C–C 1.91 Å", "log10_prefactor": 13.1}, {"step": "2 H* → H2*", "times": "5", "rev-vdW-DF2": [0.97, 1.3, 0.1, 2.5, 4.1], "r²SCAN+rVV10": [1.15, 1.46, -1.6, 1.0, 2.9], "optB88-vdW": [0.96, 1.33, -0.2, 2.1, 3.8], "RPBE": [0.93, 1.29, 0.2, 2.5, 4.1], "bonds_at_the_saddle": "H–H 1.20 Å", "log10_prefactor": 13.8}, {"step": "H2* → H2(g)", "times": "5", "rev-vdW-DF2": [0.14, 0.14, 13.0, 13.1, 13.1], "r²SCAN+rVV10": [0.17, 0.17, 13.0, 13.1, 13.1], "optB88-vdW": [0.11, 0.11, 13.0, 13.1, 13.1], "RPBE": [-0.06, 0.0, 13.0, 13.1, 13.1], "log10_prefactor": 14.3}, {"step": "Zr* → Zr(s)", "reaction_energy_eV": {"rev-vdW-DF2": 0.42, "r²SCAN+rVV10": 0.54, "optB88-vdW": 0.37, "RPBE": 0.44}}, {"step": "1/2 Zr(s) + Si* → 1/2 ZrSi2(s)", "times": "2", "reaction_energy_eV": {"rev-vdW-DF2": -0.78, "r²SCAN+rVV10": -0.8, "optB88-vdW": -0.73, "RPBE": -0.72}}]}, {"dose": "SiCl4", "sum": "2 SiCl4(g) → 8 Cl* + 2 Si*", "steps": [{"step": "SiCl4(g) → SiCl4*", "times": "2", "rev-vdW-DF2": [-0.36, 0.0, 4.8, 4.8, 4.7], "r²SCAN+rVV10": [-0.38, 0.0, 4.8, 4.8, 4.7], "optB88-vdW": [-0.47, 0.0, 4.8, 4.8, 4.7], "RPBE": [0.21, 0.21, -0.8, -0.1, 0.4]}, {"step": "SiCl4* → SiCl3* + Cl*", "times": "2", "note": "Its top is the highest of several saddles.", "rev-vdW-DF2": [-1.69, 0.3, 9.2, 9.7, 10.1], "r²SCAN+rVV10": [-1.77, 0.36, 8.5, 9.2, 9.6], "optB88-vdW": [-1.61, 0.33, 8.9, 9.5, 9.9], "RPBE": [-1.07, 0.73, 4.6, 5.9, 6.9], "bonds_at_the_saddle": "Si–Cl 2.12 Å", "log10_prefactor": 12.3}, {"step": "SiCl3* → SiCl2* + Cl*", "times": "2", "rev-vdW-DF2": [-0.67, 0.3, 9.2, 9.7, 10.1], "r²SCAN+rVV10": [-0.72, 0.5, 7.1, 8.0, 8.6], "optB88-vdW": [-0.58, 0.37, 8.4, 9.1, 9.6], "RPBE": [-0.63, 0.5, 7.1, 8.0, 8.6], "bonds_at_the_saddle": "Cl–Si 2.75 Å", "log10_prefactor": 12.4}, {"step": "SiCl2* → SiCl* + Cl*", "times": "2", "rev-vdW-DF2": [-0.87, 0.21, 10.0, 10.4, 10.7], "r²SCAN+rVV10": [-0.89, 0.34, 8.7, 9.3, 9.8], "optB88-vdW": [-0.77, 0.26, 9.5, 10.0, 10.3], "RPBE": [-0.78, 0.3, 9.1, 9.6, 10.0], "bonds_at_the_saddle": "Si–Cl 2.30 Å", "log10_prefactor": 12.3}, {"step": "SiCl* → Cl* + Si*", "times": "2", "rev-vdW-DF2": [-0.39, 0.64, 5.8, 7.0, 7.8], "r²SCAN+rVV10": [-0.43, 0.83, 3.8, 5.3, 6.4], "optB88-vdW": [-0.43, 0.59, 6.3, 7.4, 8.2], "RPBE": [-0.15, 0.93, 2.7, 4.4, 5.6], "bonds_at_the_saddle": "Si–Cl 2.58 Å", "log10_prefactor": 12.6}]}, {"dose": "H2", "sum": "10/3 CCC* + 15 H2(g) + 10 Cl* → 5 C2H4(g) + 10 HCl(g)", "steps": [{"step": "CCC* → C2* + C*", "times": "10/3", "rev-vdW-DF2": [-0.04, 1.38, -1.0, 1.5, 3.3], "r²SCAN+rVV10": [-0.2, 1.51, -2.3, 0.4, 2.3], "optB88-vdW": [-0.09, 1.35, -0.6, 1.8, 3.5], "RPBE": [0.04, 1.48, -2.0, 0.7, 2.6], "bonds_at_the_saddle": "C–C 1.91 Å", "log10_prefactor": 13.7}, {"step": "H2(g) → H2*", "times": "15", "rev-vdW-DF2": [-0.14, 0.0, 4.8, 4.7, 4.7], "r²SCAN+rVV10": [-0.17, 0.0, 5.1, 5.0, 4.9], "optB88-vdW": [-0.11, 0.0, 4.4, 4.4, 4.5], "RPBE": [0.06, 0.06, 2.6, 2.9, 3.2]}, {"step": "H2* → 2 H*", "times": "15", "rev-vdW-DF2": [-0.97, 0.32, 10.5, 10.9, 11.2], "r²SCAN+rVV10": [-1.15, 0.31, 10.7, 11.1, 11.3], "optB88-vdW": [-0.96, 0.37, 10.1, 10.5, 10.9], "RPBE": [-0.93, 0.36, 10.1, 10.6, 10.9], "bonds_at_the_saddle": "H–H 1.20 Å", "log10_prefactor": 13.8}, {"step": "C2* + H* → CHC*", "times": "10/3", "rev-vdW-DF2": [0.05, 1.29, -0.3, 2.0, 3.6], "r²SCAN+rVV10": [0.19, 1.46, -2.1, 0.6, 2.4], "optB88-vdW": [0.07, 1.34, -0.8, 1.6, 3.3], "RPBE": [-0.05, 1.27, -0.1, 2.2, 3.8], "bonds_at_the_saddle": "C–H 1.63 Å", "log10_prefactor": 13.4}, {"step": "CHC* + H* → C2H2*", "times": "10/3", "rev-vdW-DF2": [-0.2, 0.66, 6.2, 7.4, 8.2], "r²SCAN+rVV10": [-0.22, 0.8, 4.8, 6.2, 7.2], "optB88-vdW": [-0.19, 0.73, 5.4, 6.7, 7.7], "RPBE": [-0.35, 0.64, 6.4, 7.5, 8.3], "bonds_at_the_saddle": "C–H 1.53 Å", "log10_prefactor": 13.2}, {"step": "C2H2* + H* → CH2CH*", "times": "10/3", "rev-vdW-DF2": [-0.07, 0.8, 5.0, 6.4, 7.4], "r²SCAN+rVV10": [0.02, 0.98, 3.1, 4.9, 6.1], "optB88-vdW": [-0.11, 0.84, 4.6, 6.1, 7.1], "RPBE": [-0.15, 0.86, 4.4, 5.9, 7.0], "bonds_at_the_saddle": "C–H 1.58 Å", "log10_prefactor": 13.5}, {"step": "CH2CH* → CH2* + CH*", "times": "10/3", "rev-vdW-DF2": [-0.15, 0.94, 3.8, 5.4, 6.5], "r²SCAN+rVV10": [-0.27, 1.0, 3.0, 4.8, 6.0], "optB88-vdW": [-0.13, 0.96, 3.5, 5.2, 6.3], "RPBE": [-0.1, 1.06, 2.4, 4.3, 5.6], "bonds_at_the_saddle": "C–C 2.12 Å", "log10_prefactor": 13.6}, {"step": "Cl* + H* → HCl*", "times": "10", "rev-vdW-DF2": [2.0, 2.05, -7.4, -3.5, -0.8], "r²SCAN+rVV10": [2.19, 2.24, -9.5, -5.3, -2.3], "optB88-vdW": [1.99, 2.03, -7.3, -3.4, -0.7], "RPBE": [1.85, 1.85, -5.8, -2.2, 0.3], "bonds_at_the_saddle": "Cl–H 1.30 Å", "log10_prefactor": 14.5}, {"step": "HCl* → HCl(g)", "times": "10", "rev-vdW-DF2": [0.23, 0.23, 12.6, 12.9, 13.1], "r²SCAN+rVV10": [0.24, 0.24, 12.5, 12.8, 13.0], "optB88-vdW": [0.25, 0.25, 12.5, 12.8, 13.0], "RPBE": [-0.18, 0.0, 13.0, 13.1, 13.1], "log10_prefactor": 15.0}, {"step": "C* + H* → CH*", "times": "10/3", "rev-vdW-DF2": [-0.1, 1.52, -2.8, 0.0, 2.0], "r²SCAN+rVV10": [-0.07, 1.66, -4.2, -1.2, 1.0], "optB88-vdW": [-0.06, 1.54, -3.0, -0.1, 1.8], "RPBE": [-0.19, 1.47, -2.2, 0.5, 2.4], "bonds_at_the_saddle": "C–H 1.68 Å", "log10_prefactor": 13.4}, {"step": "CH* + H* → CH2*", "times": "20/3", "rev-vdW-DF2": [0.38, 1.14, 1.2, 3.3, 4.8], "r²SCAN+rVV10": [0.44, 1.33, -0.8, 1.6, 3.4], "optB88-vdW": [0.32, 1.15, 1.1, 3.2, 4.7], "RPBE": [0.29, 1.17, 0.9, 3.0, 4.5], "bonds_at_the_saddle": "C–H 1.63 Å", "log10_prefactor": 13.3}, {"step": "2 CH2* → C2H4*", "times": "5", "rev-vdW-DF2": [0.09, 0.79, 3.7, 5.2, 6.3], "r²SCAN+rVV10": [0.14, 0.91, 2.4, 4.1, 5.3], "optB88-vdW": [0.16, 0.86, 2.9, 4.5, 5.7], "RPBE": [0.08, 0.9, 2.5, 4.2, 5.4], "bonds_at_the_saddle": "C–C 2.06 Å", "log10_prefactor": 12.1}, {"step": "C2H4* → C2H4(g)", "times": "5", "rev-vdW-DF2": [1.25, 1.25, 4.0, 6.3, 7.8], "r²SCAN+rVV10": [1.45, 1.45, 1.9, 4.5, 6.3], "optB88-vdW": [1.18, 1.18, 4.9, 7.0, 8.4], "RPBE": [0.53, 0.53, 11.8, 12.7, 13.1], "log10_prefactor": 17.3}]}]}, "competing_reactions": {"fastest_steps_of_each_reactant_and_ligand": {"ZrCp2Cl2*": [{"step": "ZrCp2Cl2* → ZrCp2Cl* + Cl*", "values": "as above"}, {"step": "ZrCp2Cl2* → ZrCp2Cl2(g)", "rev-vdW-DF2": [1.1, 1.1, 7.1, 9.0, 10.2], "r²SCAN+rVV10": [1.09, 1.09, 7.1, 9.0, 10.3], "optB88-vdW": [1.2, 1.2, 6.0, 8.0, 9.4], "RPBE": [0.0, 13.0, 13.1, 13.1], "log10_prefactor": 18.6}, {"step": "ZrCp2Cl2* + Si* → ZrCp2Cl* + SiCl*", "rev-vdW-DF2": [0.03, 4.3, 5.7, 6.7], "r²SCAN+rVV10": [0.0, 0.72, 4.7, 6.1, 7.0], "optB88-vdW": [0.16, 0.79, 4.0, 5.4, 6.5], "RPBE": [-0.36, 0.5, 7.0, 8.0, 8.7], "bonds_at_the_saddle": "Zr–Cl 3.06 Å, Cl–Si 2.27 Å", "log10_prefactor": 12.4}], "SiCl4*": [{"step": "SiCl4* → SiCl4(g)", "rev-vdW-DF2": [0.36, 0.36, 12.4, 12.9, 13.1], "r²SCAN+rVV10": [0.38, 0.38, 12.3, 12.8, 13.1], "optB88-vdW": [0.47, 0.47, 11.2, 11.9, 12.4], "RPBE": [-0.21, 0.0, 13.0, 13.1, 13.1], "log10_prefactor": 16.1}, {"step": "SiCl4* → SiCl3* + Cl*", "values": "as above"}], "H2*": [{"step": "H2* → H2(g)", "values": "as above"}, {"step": "H2* → 2 H*", "values": "as above"}, {"step": "H2* + Cl* → HCl* + H*", "rev-vdW-DF2": [1.03, 1.34, -0.4, 2.0, 3.7], "r²SCAN+rVV10": [1.04, 1.4, -1.1, 1.4, 3.2], "optB88-vdW": [1.02, 1.33, -0.3, 2.1, 3.8], "RPBE": [0.92, 1.27, 0.3, 2.6, 4.2], "bonds_at_the_saddle": "H–H 0.87 Å, H–Cl 1.77 Å", "log10_prefactor": 13.8}], "(Cp)*": [{"step": "(Cp)* → cyclo[CCHCHCHCH]* + H*", "values": "as above"}]}, "the_precursor_alone": {"about": "One dose and purge of the precursor on the clean face at 400 °C, in rev-vdW-DF2's simulation.", "gases_given_off_less_taken_up_per_nm2": {"H2(g)": 4.4, "ZrCp2Cl2(g)": -1.6, "ZrCl4(g)": 0.77}, "left_on_each_nm2": {"Si*": 5.0, "CCC*": 2.1, "CHCC*": 0.54, "Zr(cyclo[CCHCHCHCH])(Cp)*": 0.44, "Zr(cyclo[CCHCHCHCH])*": 0.31, "cyclo[CCCHCHCH]*": 0.17}, "one_of_its_routes": "ZrCp2Cl2(g) → 1/2 Zr(cyclo[CCHCHCHCH])(Cp)* + 1/2 ZrCl4(g) + cyclo[CCCHCHCH]* + 5/4 H2(g)", "steps": [{"step": "ZrCp2Cl2(g) → ZrCp2Cl2*", "values": "as above"}, {"step": "ZrCp2Cl2* → ZrCp2Cl* + Cl*", "values": "as above"}, {"step": "ZrCp2Cl* → ZrCp2* + Cl*", "values": "as above"}, {"step": "ZrCp2* → Zr(cyclo[CCHCHCHCH])(Cp)* + H*", "values": "as above"}, {"step": "Zr(cyclo[CCHCHCHCH])(Cp)* → Zr(Cp)* + cyclo[CCHCHCHCH]*", "times": "1/2", "values": "as above"}, {"step": "Zr(Cp)* + Cl* → ZrCpCl*", "times": "1/2", "values": "as above"}, {"step": "ZrCpCl* → ZrCl* + (Cp)*", "times": "1/2", "values": "as above"}, {"step": "(Cp)* → cyclo[CCHCHCHCH]* + H*", "times": "1/2", "values": "as above"}, {"step": "cyclo[CCHCHCHCH]* → cyclo[CCCHCHCH]* + H*", "values": "as above"}, {"step": "ZrCl* + Cl* → ZrCl2*", "times": "1/2", "rev-vdW-DF2": [-0.06, 0.8, 4.3, 5.8, 6.8], "r²SCAN+rVV10": [-0.02, 0.86, 3.7, 5.2, 6.4], "optB88-vdW": [-0.09, 4.8, 6.1, 7.2], "RPBE": [-0.01, 0.59, 6.5, 7.6, 8.4], "bonds_at_the_saddle": "Zr–Cl 3.57 Å", "log10_prefactor": 12.8}, {"step": "ZrCl2* + Cl* → ZrCl3*", "times": "1/2", "rev-vdW-DF2": [0.0, 0.9, 3.4, 5.0, 6.2], "r²SCAN+rVV10": [0.05, 1.07, 1.5, 3.5, 4.9], "optB88-vdW": [-0.07, 0.87, 3.6, 5.2, 6.4], "RPBE": [0.04, 0.98, 2.5, 4.3, 5.6], "bonds_at_the_saddle": "Zr–Cl 3.36 Å", "log10_prefactor": 12.9}, {"step": "ZrCl3* + Cl* → ZrCl4*", "times": "1/2", "rev-vdW-DF2": [0.67, 0.88, 3.5, 5.2, 6.3], "r²SCAN+rVV10": [0.8, 0.85, 3.9, 5.5, 6.6], "optB88-vdW": [0.62, 0.77, 4.7, 6.1, 7.1], "RPBE": [0.74, 0.74, 4.6, 6.1, 7.1], "bonds_at_the_saddle": "Zr–Cl 3.19 Å", "log10_prefactor": 12.9}, {"step": "ZrCl4* → ZrCl4(g)", "times": "1/2", "rev-vdW-DF2": [1.64, 1.64, 0.9, 3.8, 5.8], "r²SCAN+rVV10": [1.64, 1.64, 1.0, 3.8, 5.8], "optB88-vdW": [1.61, 1.61, 1.2, 4.0, 6.0], "RPBE": [-0.02, 0.0, 13.0, 13.1, 13.1], "log10_prefactor": 18.2}, {"step": "2 H* → H2*", "times": "5/4", "values": "as above"}, {"step": "H2* → H2(g)", "times": "5/4", "values": "as above"}]}, "by_thermodynamics": {"about": "Each reactant's most favourable overall reaction by itself or with the film, whatever its rate, among the calculated solids and this network's gases, by rev-vdW-DF2's free energy at 300 °C.", "ZrCp2Cl2": {"reaction": "21/2 ZrSi2(s) + ZrCp2Cl2(g) → 11 ZrSi(s) + 10 SiC(s) + 1/2 ZrCl4(g) + 5 H2(g)", "electronic energy, and free energy at 200, 300 and 400 °C with each gas at 1 bar, in eV": {"rev-vdW-DF2": [-4.36, -7.23, -7.6, -7.96], "r²SCAN+rVV10": [-5.85, -8.72, -9.09, -9.45], "optB88-vdW": [-5.26, -8.13, -8.5, -8.87], "RPBE": [-2.03, -4.9, -5.27, -5.64]}, "agreement": "The functionals agree on the sign at 300 °C, where they differ by up to 3.82 eV, or 50% of its mean size."}, "SiCl4": {"reaction": "ZrSi2(s) + SiCl4(g) → 3 Si(s) + ZrCl4(g)", "electronic energy, and free energy at 200, 300 and 400 °C with each gas at 1 bar, in eV": {"rev-vdW-DF2": [-0.61, -0.74, -0.77, -0.8], "r²SCAN+rVV10": [-0.61, -0.74, -0.77, -0.8], "optB88-vdW": [-0.98, -1.11, -1.14, -1.17], "RPBE": [-0.86, -0.99, -1.02, -1.05]}, "agreement": "The functionals agree on the sign at 300 °C, where they differ by up to 0.37 eV, or 40% of its mean size."}, "H2": "none"}, "decomposition_in_the_gas": {"method": "Single points in Gaussian bases in our DFT code, on PBE0-D3(BJ) structures, for the single steps that a search with the learned potential OrbMol-v2 found likeliest. Saddles have transition-state theory's rates, and bonds that break without one a ceiling, from rejoining at every collision. The rates are for 10 Pa of the vapour in 100 Pa of N2, and are forward ones alone, so less is lost where the products rejoin. Surfaces, chains and routes of several steps aren't counted, and can be far faster. Against 5 measured rates of silanes' and aluminium alkyls' eliminations at high pressure, the rates were off by a mean factor of 18.1 in ωB97M-V, 19.8 in PBE0-D3(BJ) and 86.0 in r²SCAN-D4. As free-energy barriers, in ωB97M-V, 8 differences between them of over 0.2 eV (0.68 on average) were 29% off, and 100% had the right sign. So ωB97M-V missed our pass mark (tenfold, with differences under 50% off and 85% right in sign). No transition metal's rate was checked, nor the slowing at low pressure. These rates aren't in the simulation.", "ZrCp2Cl2": {"fastest_at_400_°C": "ZrCp2Cl2 → ZrCpCl2 + Cp", "log10 of a ceiling on the calculated channels' forward rate per second at 200, 300 and 400 °C": {"ωB97M-V": [-19.7, -12.6, -7.7], "PBE0-D3(BJ)": [-18.7, -11.8, -7.0], "r²SCAN-D4": [-17.4, -10.7, -6.1], "ωB97M(2)": [-21.2, -13.9, -8.8]}}, "SiCl4": {"fastest_at_400_°C": "SiCl4 → SiCl3 + Cl", "log10 of a ceiling on the calculated channels' forward rate per second at 200, 300 and 400 °C": {"ωB97M-V": [-33.7, -25.2, -19.3], "PBE0-D3(BJ)": [-31.8, -23.6, -18.0], "r²SCAN-D4": [-31.6, -23.5, -17.9], "ωB97M(2)": [-33.3, -24.9, -19.1], "CCSD(T)": [-32.7, -24.4, -18.6]}}, "H2": {"fastest_at_400_°C": "H2 → 2 H", "log10 of a ceiling on the calculated channels' forward rate per second at 200, 300 and 400 °C": {"ωB97M-V": [-39.8, -31.6, -25.8], "PBE0-D3(BJ)": [-38.0, -30.1, -24.5], "r²SCAN-D4": [-39.4, -31.3, -25.6], "ωB97M(2)": [-39.8, -31.6, -25.8], "CCSD(T)": [-40.2, -31.9, -26.1]}}}}, "simulated_growth": {"about": "Simulated every 25 °C. Growth is the metal's atoms a nm² in the last cycle, and counts from 0.15. It's unlimited, as in chemical vapour deposition, if it's over 30 or if a dose of the precursor by itself still deposits over a quarter as much after 200 to 1,900 s of it, on the shared steps, which lack any traps or routes that this cycle's add. That deposit may then still be changing, by tenfold or more. What one reactant deposits otherwise is named at about that share, and etching is a net loss of the metal. Such rates assume an endless supply of gas. Self-limited growth needn't be saturated, since the cycle may clear the residues that stop a reactant by itself. A window is where growth is self-limited, the metal's share of the deposit is within 9 at.% of the film's, the precursor doesn't go on depositing with its residues, and no foreign solid is named. One is named only if it's favoured at the end of every dose (in unlimited growth, of the precursor's), among the elements and the incomplete set of compounds, nearly all binary, that were calculated. The face also has to hold over one atom a nm² of each of its foreign elements, even if only in whole ligands, so a solid may be favoured within a window too. Of several, the one that gains most for each of its atoms is named, though another may be more stable. All four functionals put every checked deposition from a halide, a carbonyl or RuO4 too far uphill, by about half of its enthalpy's mean size, so a lack of growth, or etching, may be false even where they agree.", "doubt": "The precursor's carbon has no sink in the model's main runs, so any that stays shuts the face, and limits the growth by assumption. A lack of deposition by the precursor alone, or a window's upper end, is therefore no sign that it's stable. In the other limit, if its carbon can also become graphite with no barrier, which may be too easy, the precursor alone first goes on depositing at 400 °C in rev-vdW-DF2. Only bare C atoms and chains become graphite, so any other fragments can jam the face, and delay that by over 100 K.", "rev-vdW-DF2": {"outcomes": {"50 °C": "no growth of ZrSi2, with solid ZrCl3 favoured", "75 to 125 °C": "no growth of ZrSi2, with solid SiC favoured", "150 to 250 °C": "no growth of ZrSi2, with solid C favoured", "275 °C": "no growth of ZrSi2, with solid SiC favoured", "300 to 325 °C": "no growth of ZrSi2, with solid C favoured", "350 to 400 °C": "no growth of ZrSi2, with solid SiC favoured", "425 °C": "no growth of ZrSi2, with solid C favoured", "450 to 650 °C": "no growth of ZrSi2, with solid SiC favoured"}, "°C": [100, 150, 200, 250, 300, 350, 400], "Zr in a cycle": [0, 0, 0, 0, 0, 0.033, 0.1], "Si in a cycle": [0, 0, 0, 0, 0.0052, 0.065, 0.21], "Zr from the precursor alone, with no sink for its carbon": [0, 0, 0, 0, 0, 0, 0], "Zr from the precursor alone, if its residues can form solids, and its carbon graphite, with no barrier": [0, 0, 0, 0, 0, 0.028, 0.3], "C left in broken ligands by its first dose": [4.8, 4.8, 4.9, 4.9, 5.0, 6.5, 13], "at_400_°C_where_the_cycles_give_no_growth": {"left_on_each_nm2": {"Si*": 6.6, "CCC*": 1.3, "C*": 1.1, "Cl*": 0.28}, "most_limiting_step": "2 CH2* → C2H4*, in the dose and purge of H2. Its barrier on the bare face is 0.79 eV. Made ten times faster both ways, it raises the growth a few cycles later from 0.1 to 0.16, the most of 26 tried that pile up no residue. Over the last 20 of 200 more cycles the mean growth is 0.16 with that haste, and 0.1 without."}}, "r²SCAN+rVV10": {"outcomes": {"50 to 75 °C": "no growth of ZrSi2", "100 to 425 °C": "no growth of ZrSi2, with solid SiC favoured", "450 to 475 °C": "self-limited growth, off the film's composition, with solid SiC favoured", "500 °C": "self-limited growth, with solid SiC favoured", "525 to 650 °C": "no growth of ZrSi2, with solid SiC favoured"}, "°C": [100, 150, 200, 250, 300, 350, 400], "Zr in a cycle": [0, 0, 0, 0, 0, 0, 0.027], "Si in a cycle": [0, 0, 0, 0, 0, 0.0094, 0.058], "Zr from the precursor alone, with no sink for its carbon": [0, 0, 0, 0, 0, 0, 0], "Zr from the precursor alone, if its residues can form solids, and its carbon graphite, with no barrier": [0, 0, 0, 0, 0, 0, 0.027], "C left in broken ligands by its first dose": [4.7, 4.8, 4.8, 4.8, 4.9, 4.9, 6.5], "at_400_°C_where_the_cycles_give_no_growth": {"left_on_each_nm2": {"Si*": 6.6, "CCC*": 2.2, "CHCC*": 0.85, "C*": 0.84}}}, "optB88-vdW": {"outcomes": {"50 °C": "no growth of ZrSi2, with solid ZrCl3 favoured", "75 to 150 °C": "no growth of ZrSi2, with solid SiC favoured", "175 to 250 °C": "no growth of ZrSi2, with solid C favoured", "275 °C": "no growth of ZrSi2, with solid SiC favoured", "300 to 325 °C": "no growth of ZrSi2, with solid C favoured", "350 to 600 °C": "no growth of ZrSi2, with solid SiC favoured", "625 °C": "self-limited growth, with solid SiC favoured", "650 °C": "no growth of ZrSi2, with solid SiC favoured"}, "°C": [100, 150, 200, 250, 300, 350, 400], "Zr in a cycle": [0, 0, 0, 0, 0, 0.035, 0.05], "Si in a cycle": [0, 0, 0, 0, -0.005, 0.069, 0.099], "Zr from the precursor alone, with no sink for its carbon": [0, 0, 0, 0, 0, 0, 0], "Zr from the precursor alone, if its residues can form solids, and its carbon graphite, with no barrier": [0, 0, 0, 0, 0, 0.01, 0.35], "C left in broken ligands by its first dose": [4.8, 4.8, 4.8, 4.8, 5.0, 7.2, 12], "at_400_°C_where_the_cycles_give_no_growth": {"left_on_each_nm2": {"Si*": 6.6, "CCC*": 3.0, "C*": 0.71, "CHCC*": 0.3}, "most_limiting_step": "2 CH2* → C2H4*, in the dose and purge of H2. Its barrier on the bare face is 0.86 eV. Made ten times faster both ways, it raises the growth a few cycles later from 0.05 to 0.16, the most of 29 tried that pile up no residue. Over the last 20 of 200 more cycles the mean growth is 0.16 with that haste, and 0.05 without."}}, "RPBE": {"outcomes": {"50 to 650 °C": "no growth of ZrSi2"}, "°C": [100, 150, 200, 250, 300, 350, 400], "Zr in a cycle": [0, 0, 0, 0, 0, 0, 0], "Si in a cycle": [0, 0, 0, 0, 0, 0, 0], "Zr from the precursor alone, with no sink for its carbon": [0, 0, 0, 0, 0, 0, 0], "Zr from the precursor alone, if its residues can form solids, and its carbon graphite, with no barrier": [0, 0, 0, 0, 0, 0, 0], "C left in broken ligands by its first dose": [0, 0, 0, 0, 0, 0, 0], "at_400_°C_where_the_cycles_give_no_growth": {"left_on_each_nm2": {"Si*": 6.6}}}, "rev-vdW-DF2, if every adsorbate crowds every other": {"50 °C": "no growth of ZrSi2", "75 to 250 °C": "no growth of ZrSi2, with solid SiC favoured", "275 to 375 °C": "no growth of ZrSi2, with solid C favoured", "400 to 650 °C": "no growth of ZrSi2"}, "rev-vdW-DF2, if a metal atom can join or leave the film with one halogen, as at a kink": {"50 °C": "no growth of ZrSi2, with solid ZrCl3 favoured", "75 to 125 °C": "no growth of ZrSi2, with solid SiC favoured", "150 to 250 °C": "no growth of ZrSi2, with solid C favoured", "275 °C": "no growth of ZrSi2, with solid SiC favoured", "300 to 325 °C": "no growth of ZrSi2, with solid C favoured", "350 to 650 °C": "no growth of ZrSi2, with solid SiC favoured"}}, "one_simulated_cycle": {"about": "Cycle 31 of rev-vdW-DF2's simulation at 400 °C, on each nm². Only the largest amounts are given.", "doses": [{"dose": "ZrCp2Cl2", "gases_given_off_less_taken_up": {"H2(g)": 2.1, "ZrCp2Cl2(g)": -0.56, "ZrCl4(g)": 0.33}, "left_after_its_purge": {"Si*": 6.6, "CCC*": 2.5, "C*": 0.65, "CHCC*": 0.53, "Zr(cyclo[CCHCHCHCH])*": 0.099, "cyclo[CCCHCHCH]*": 0.094}, "change_in_solids": {"ZrSi(s)": 0.18, "ZrSi2(s)": -0.091}}, {"dose": "SiCl4", "gases_given_off_less_taken_up": {"H2(g)": 0.51, "SiCl4(g)": -0.21, "ZrCl4(g)": 0.1}, "left_after_its_purge": {"Si*": 6.6, "CCC*": 3.2, "Cl*": 0.51, "C*": 0.47, "CHCC*": 0.21}, "change_in_solids": {"ZrSi(s)": -0.21, "ZrSi2(s)": 0.2}}, {"dose": "H2", "gases_given_off_less_taken_up": {"H2(g)": -5.5, "C2H4(g)": 2.8, "HCl(g)": 0.14, "ZrCl4(g)": 0.021}, "left_after_its_purge": {"Si*": 6.6, "CCC*": 1.3, "C*": 1.1, "Cl*": 0.28, "C2*": 0.1, "CHCC*": 0.067}, "change_in_solids": {"ZrSi(s)": 0.026}}]}, "simulated_window_up_to_400_°C": {"rev-vdW-DF2": "none", "r²SCAN+rVV10": "none", "optB88-vdW": "none", "RPBE": "none", "agreement": "No functional has one.", "rev-vdW-DF2, if every adsorbate crowds every other": "none", "rev-vdW-DF2, if a metal atom can join or leave the film with one halogen, as at a kink": "none"}}